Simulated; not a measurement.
{"material": "amorphous Ta₆₄Nb₁₆Ti₁₃La₇ oxide", "family": "optical oxide films and glasses", "design": {"base": "Ta", "second": "Ti", "second_percent": 13, "third": "Nb", "third_percent": 16, "fourth": "La", "fourth_percent": 7}, "nominal_atomic_percent": {"La": 2.08, "Nb": 4.75, "O": 70.28, "Ta": 19.02, "Ti": 3.86}, "method": "One cell of this glass, which learned potentials quenched from the melt and DFT then relaxed. One cell's values scatter about the glass's. Springs kept the hot anions from pairing. So fast a quench leaves more disorder than a real glass has, and the composition may really crystallise or unmix. VASP then calculated the cells in r²SCAN+rVV10 at one k-point, without spin. A cell counts as relaxed if no force is over 0.15 eV/Å. A learned potential proposes how the ions follow a strain or a field, and directions in which it slides are pinned. That can leave one cell's modulus a fifth too high. The moduli are Voigt's averages, an upper bound. Neighbours are counted within 1.32 times the cation's usual distance to its three nearest anions, and their means are over the cations. The mean bond length averages each kind of bond's median. The formation energy is from the elements' crystals and molecules, whose runs had their own cutoff and k-meshes, with no correction. The electrons' responses are plain r²SCAN's. The spectrum is of independent electrons on a finer mesh, with the empty bands raised by HSE06's shift. Tauc's line is fitted where α is 30,000 to 200,000 per cm, and no gap is given where it ends well below the cells' lowest transitions. The index is at 633 nm, from ε∞ in a finite field, with that spectrum's dispersion.", "check_against_measurements": {"summary": "Against measurements on dense films and bulk glasses of oxides and oxynitrides, this method's mean error, and its root-mean-square error in a change, were: density 1% low and 5% (45 cases); Young's modulus 18% low and 21% (29 cases); index 1% high and 3% (34 cases); dielectric constant κ 3% low and 37% (76 cases); Tauc gap 13% low and 23% (31 cases, and 1 with no value). Over amorphous materials of all sorts, they were 1% high and 2% for 50 bond lengths, and 1% high and 13% for 53 coordination numbers. No formation energy or thermal conductivity was compared.", "properties": {"density": {"bar": "met", "least_change_taken_as_resolved": "12%"}, "Young's modulus": {"bar": "missed, with an error in a change of 21% (23% among films), against a bar of 11% and 64% for predicting no change", "least_change_taken_as_resolved": "26%"}, "refractive index": {"bar": "missed, with an error in a change of 4.1% among films, against a bar of 3.5% and 19% for predicting no change", "least_change_taken_as_resolved": "7%"}, "dielectric constant κ": {"bar": "missed, with an error in a change of 37% (45% among films), against a bar of 15% and 90% for predicting no change", "least_change_taken_as_resolved": "57%"}, "Tauc gap": {"bar": "missed, with an error in a change of 23%, against a bar of 9% and 39% for predicting no change", "least_change_taken_as_resolved": "26%"}, "mean bond length": {"bar": "missed, with an error in a change of 2.7% among films, against a bar of 2% and 22% for predicting no change", "least_change_taken_as_resolved": "4%"}, "mean coordination number": {"bar": "missed, with an error in a change of 13% (15% among films), against a bar of 10% and 69% for predicting no change", "least_change_taken_as_resolved": "17%"}}}, "atoms_in_the_cell": {"La": 2, "Nb": 5, "O": 71, "Ta": 19, "Ti": 4}, "density_g_per_cm3": 6.335, "youngs_modulus_gpa": 61.882, "mean_coordination": 5.533, "mean_bond_length_angstrom": 2.002, "formation_energy_ev_per_atom": -3.082, "bulk_modulus_gpa": 61.191, "shear_modulus_gpa": 23.239, "failures": [], "structure_from_the_learned_potential": {"cubic_cell_side_angstrom": 11.354, "positions_angstrom": {"La": [[3.815, 9.896, 11.099], [10.399, 4.745, 5.297]], "Nb": [[6.619, 1.651, 7.238], [7.214, 5.488, 4.577], [8.494, 1.315, 4.045], [6.869, 0.772, 1.326], [10.107, 4.621, 8.638]], "O": [[2.098, 0.575, 4.039], [1.87, 11.077, 0.184], [8.815, 4.415, 0.71], [2.765, 9.25, 8.783], [5.815, 2.003, 0.469], [1.612, 8.155, 3.733], [3.329, 1.084, 1.859], [4.557, 11.104, 9.259], [4.756, 5.479, 0.892], [5.14, 5.749, 7.137], [1.672, 6.597, 8.73], [10.123, 8.57, 4.052], [1.71, 1.536, 8.627], [5.331, 4.692, 4.765], [9.983, 7.167, 1.549], [7.333, 6.622, 0.404], [7.939, 0.11, 11.317], [0.409, 3.541, 8.909], [3.11, 8.418, 6.458], [4.672, 10.9, 4.193], [10.58, 5.498, 10.357], [3.416, 2.445, 10.704], [8.968, 10.942, 4.333], [7.553, 7.002, 8.078], [1.261, 6.473, 1.279], [8.159, 7.107, 4.806], [8.736, 1.761, 2.002], [11.264, 8.965, 8.114], [3.463, 7.385, 10.817], [2.037, 4.747, 10.561], [0.565, 8.113, 10.618], [3.199, 9.854, 2.228], [5.684, 10.714, 1.479], [2.833, 11.125, 6.581], [9.755, 2.063, 10.709], [2.989, 5.854, 3.362], [7.572, 1.095, 8.675], [8.542, 9.948, 9.049], [10.133, 3.288, 7.16], [6.793, 1.053, 3.265], [9.184, 7.717, 10.217], [5.143, 3.345, 2.565], [4.309, 8.03, 4.157], [0.394, 9.601, 2.007], [10.472, 10.589, 10.574], [8.465, 4.438, 3.847], [11.326, 3.823, 1.491], [10.311, 5.899, 7.426], [1.094, 3.648, 4.006], [10.269, 0.749, 8.263], [5.252, 0.496, 6.735], [2.795, 3.913, 1.748], [0.99, 7.233, 6.05], [8.007, 9.278, 6.521], [5.755, 5.694, 9.729], [2.803, 5.434, 5.788], [3.888, 2.544, 5.472], [10.118, 2.335, 4.271], [0.692, 1.693, 5.971], [0.1, 6.009, 3.52], [6.077, 8.455, 9.995], [7.635, 4.971, 6.364], [8.249, 4.443, 9.049], [5.898, 3.345, 7.575], [5.139, 8.227, 1.33], [3.294, 3.808, 8.006], [6.217, 6.177, 3.008], [6.819, 9.257, 3.674], [0.367, 1.134, 2.388], [5.63, 9.215, 7.464], [7.729, 1.835, 5.742]], "Ta": [[4.157, 4.33, 6.337], [1.5, 8.07, 7.656], [1.635, 11.097, 1.966], [8.324, 9.03, 4.749], [4.058, 10.214, 7.764], [7.196, 8.776, 8.434], [4.684, 5.145, 2.753], [9.201, 6.271, 0.144], [3.602, 0.693, 5.159], [6.726, 5.267, 8.128], [2.679, 7.245, 4.943], [5.572, 6.906, 11.22], [2.279, 3.168, 9.386], [4.95, 9.327, 2.94], [11.302, 7.94, 2.794], [1.784, 6.597, 10.728], [4.03, 2.552, 1.146], [9.191, 0.407, 9.814], [1.234, 4.84, 2.402]], "Ti": [[0.583, 1.906, 4.127], [0.117, 1.934, 7.668], [10.505, 8.941, 9.814], [9.757, 2.929, 0.957]]}}, "structure_relaxed_by_dft": {"cubic_cell_side_angstrom": 11.302, "positions_angstrom": {"La": [[3.771, 9.808, 11.028], [10.364, 4.832, 5.307]], "Nb": [[6.545, 1.626, 7.252], [7.207, 5.431, 4.522], [8.449, 1.348, 4.078], [6.865, 0.755, 1.364], [10.09, 4.635, 8.633]], "O": [[2.071, 0.527, 4.01], [1.893, 11.096, 0.16], [8.778, 4.419, 0.691], [2.728, 9.188, 8.748], [5.873, 2.015, 0.484], [1.622, 8.153, 3.676], [3.339, 1.114, 1.871], [4.56, 11.007, 9.204], [4.752, 5.369, 0.872], [5.093, 5.748, 7.102], [1.637, 6.525, 8.658], [10.102, 8.558, 3.977], [1.69, 1.48, 8.633], [5.282, 4.732, 4.744], [9.878, 7.188, 1.501], [7.267, 6.592, 0.363], [7.978, 0.078, 0.04], [0.389, 3.485, 8.942], [3.099, 8.367, 6.438], [4.639, 10.809, 4.187], [10.633, 5.54, 10.331], [3.496, 2.432, 10.632], [8.912, 10.912, 4.343], [7.492, 6.938, 7.996], [1.203, 6.498, 1.284], [8.205, 7.016, 4.773], [8.704, 1.775, 2.044], [11.181, 8.973, 8.018], [3.394, 7.301, 10.762], [2.019, 4.688, 10.568], [0.525, 8.105, 10.527], [3.184, 9.815, 2.199], [5.667, 10.645, 1.489], [2.789, 11.049, 6.548], [9.71, 2.085, 10.676], [2.954, 5.838, 3.333], [7.49, 1.114, 8.712], [8.489, 9.947, 9.014], [10.148, 3.344, 7.127], [6.749, 1.059, 3.296], [9.079, 7.679, 10.061], [5.151, 3.318, 2.606], [4.304, 7.963, 4.132], [0.385, 9.591, 1.932], [10.468, 10.571, 10.485], [8.431, 4.317, 3.831], [11.29, 3.819, 1.471], [10.272, 5.941, 7.438], [1.09, 3.659, 3.995], [10.173, 0.784, 8.196], [5.206, 0.457, 6.698], [2.806, 3.891, 1.761], [0.961, 7.219, 5.992], [8.032, 9.185, 6.505], [5.683, 5.615, 9.665], [2.74, 5.394, 5.752], [3.901, 2.535, 5.446], [10.098, 2.315, 4.325], [0.782, 1.703, 5.97], [0.095, 6.009, 3.504], [6.014, 8.385, 9.929], [7.59, 4.889, 6.33], [8.242, 4.492, 9.075], [5.825, 3.329, 7.57], [5.091, 8.147, 1.317], [3.205, 3.798, 7.956], [6.245, 6.124, 2.958], [6.81, 9.174, 3.652], [0.362, 1.169, 2.376], [5.625, 9.126, 7.392], [7.688, 1.828, 5.8]], "Ta": [[4.116, 4.318, 6.321], [1.469, 8.04, 7.622], [1.64, 11.076, 1.948], [8.33, 8.969, 4.718], [4.044, 10.124, 7.698], [7.179, 8.714, 8.399], [4.672, 5.114, 2.759], [9.125, 6.27, 0.098], [3.579, 0.68, 5.139], [6.682, 5.209, 8.078], [2.653, 7.211, 4.903], [5.485, 6.839, 11.14], [2.269, 3.121, 9.378], [4.942, 9.272, 2.917], [11.281, 7.914, 2.697], [1.688, 6.533, 10.652], [4.073, 2.561, 1.137], [9.137, 0.43, 9.789], [1.245, 4.83, 2.403]], "Ti": [[0.593, 1.907, 4.121], [0.13, 1.925, 7.645], [10.426, 8.934, 9.708], [9.71, 2.939, 0.978]]}}, "run_times": ["melt and quench on the learned potential PET-MAD-S 1.6 (with VASP's single points, to correct its pressure), 6 runs (101 atoms): 7,502 to 13,390 s each on 4 vCPUs (AMD EPYC).", "r²SCAN+rVV10 relaxation in VASP, 6 runs (101 atoms): 641 to 2,567 s each on 16 vCPUs (AMD EPYC, Intel Xeon).", "r²SCAN response to a field in VASP, 4 runs (101 atoms): 4,491 to 5,390 s each on 16 vCPUs (AMD EPYC, Intel Xeon).", "r²SCAN+rVV10 force constants in VASP, 4 runs (101 atoms): 670 to 1,999 s each on 16 vCPUs (Intel Xeon).", "r²SCAN+rVV10 elastic constants in VASP, 6 runs (101 atoms): 1,033 to 2,485 s each on 16 vCPUs (AMD EPYC, Intel Xeon).", "HSE06 levels in VASP, 4 runs (101 atoms): 321 to 434 s each on 16 vCPUs (AMD EPYC).", "r²SCAN optical spectrum in VASP, 4 runs (101 atoms): 1,030 to 1,432 s each on 16 vCPUs (AMD EPYC).", "r²SCAN response to a field in VASP (again, by damped steps, as the Born charges had missed their sum rule) (101 atoms): 2,950 s on 16 vCPUs (Intel Xeon)."]}